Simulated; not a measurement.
{"material": "amorphous SiO₂/largely crystalline HfO₂ with an oxide layer of 75% La and 25% P", "family": "dipole layers between amorphous silica and largely crystalline hafnia", "design": {"dopant": "La", "codopant": "P", "share": 25}, "added_cations_1e14_per_cm2": {"La": 5.44, "P": 1.81}, "method": "Learned potentials made this structure. NEP89 quenched the two films, and PET-MAD relaxed them, and then, with every mass set to 25 u, melted the middle of the stack at 5000 K, held it at 3200 K for 4.5 ps, cooled it to 1400 K in 9 ps and then to 100 K, and relaxed it. r²SCAN at 500 eV (PAW, Γ point, dipole correction) then relaxed it for up to 12 steps, towards 0.12 eV/Å. Atoms tagged 0 stayed where the potentials put them, and those tagged 2 moved as one body. The undoped stacks' and crystalline oxides' values were calculated beforehand in the DFT code, with the same PAW files. A threshold shift is the vacuum step of a blank, which is the same stack with a layer of HfO₂, less this stack's. In trials with P alone, no chain of bonds joined the silica to the hafnia in 3 of 16 cells. The shift of such a cell is that of two separate faces with the oxide between them, and not of a bonded gate stack.", "check_against_measurements": "This method missed its check: for six elements, differences between mean shifts were 0.32 V off, where 0.25 was allowed and predicting no change gives 0.44. That supports a large change's direction, and not its size. The other quantities are unchecked. No measured shift was compared for P.", "limits": "There is no silicon channel, gate metal or fixed charge, and the layer was put at the interface by hand. The potentials have no explicit long-range electrostatics. PET-MAD's energies favour large dipoles more than r²SCAN's do, so it probably exaggerates differences between layers. The slab's free faces can set its gap. The melt's height is fixed by an assumed volume for each oxide, which the added thickness mostly repeats.", "note": "This is one small glass. Its step scatters from glass to glass by 0.6 to 1.2 V, depending on the layer, so only the mean of many is a prediction. A state's shares are as the DFT code divides it among the atoms, and another division would give other shares.", "zero_of_the_shifts": "The blank only adds HfO₂ to HfO₂, which should shift nothing, yet its vacuum step lies 0.26 ± 0.05 V from that of the stack with no layer, for an unknown cause. So the zero of these shifts is unsure by about that much, and those from the blank were mostly more negative than the measured ones.", "threshold_shift_of_all_cells_V": {"mean": -0.515, "standard_error": 0.074, "cells": 128, "mean_from_the_stack_with_no_layer": -0.25}, "r2SCAN": {"vacuum_step_hafnia_less_silica_eV": 2.661, "slab_gap_eV": 2.559, "highest_filled_state_shares": {"Si": 0.0, "O": 0.94, "Hf": 0.06, "La": 0.0, "P": 0.0}, "lowest_empty_state_shares": {"Si": 0.27, "O": 0.67, "Hf": 0.0, "La": 0.05, "P": 0.0}, "threshold_shift_V": -3.057, "largest_force_left_eV_per_angstrom": 0.696, "dopants": {"La": {"effective_coordination_number": 5.14, "oxygen_bond_angstrom": 2.376, "share_of_its_oxygens_on_Si": 0.54, "share_of_its_oxygens_on_Hf": 0.5}, "P": {"effective_coordination_number": 3.96, "oxygen_bond_angstrom": 1.542, "share_of_its_oxygens_on_Si": 0.12, "share_of_its_oxygens_on_Hf": 0.5}}, "Si_O_Si_bridges": 39, "oxygens_on_one_Si": 18, "O_O_bonds": 0}, "structure_from_the_learned_potentials": {"cell_angstrom": [10.5, 10.5, 31.0], "elements": "Si O O Si Si Si Si O O Si Si O Si O O O O O O Si O O Si O O O O Si O Si O Si O O O O O O Si O O O Si O Si O Si Si O Si O Si Si O O Si O O O O O O O Si O Si O O O O O O O O O O Hf O O O O O O Hf Hf O Hf Hf Hf Hf O Hf O O Hf Hf Hf O O O O O O Hf Hf O O O O O O O Hf O O Hf O O O O O Hf O Hf O O O O O O O Hf O Hf O Hf Hf O O O Hf O Hf Hf O O O O O O La P La La O O La O O La P La O O O O", "tags": "1110011111001010100011011001101010001010101110000111001010011011011101011112112112111111121112112111212211211121221112212111221212211211211122111111111111111111111111", "positions_angstrom": [[3.832, 2.579, 14.817], [4.142, 7.24, 10.779], [0.388, 9.262, 13.842], [3.596, 3.694, 6.777], [5.059, 10.08, 8.597], [5.5, 6.359, 10.855], [1.14, 0.742, 17.812], [7.989, 1.062, 11.098], [9.291, 7.037, 19.064], [9.288, 9.162, 13.479], [6.963, 6.134, 8.365], [6.933, 4.547, 8.655], [9.512, 0.348, 11.268], [4.485, 0.013, 5.387], [8.828, 2.73, 13.421], [4.47, 0.942, 7.901], [5.067, 4.863, 10.489], [0.477, 1.61, 8.044], [4.698, 9.013, 7.449], [1.615, 8.083, 7.236], [4.671, 2.682, 13.416], [10.302, 5.83, 9.512], [4.222, 6.594, 6.73], [5.677, 0.284, 12.621], [8.031, 3.728, 11.161], [10.227, 4.294, 7.386], [6.672, 10.283, 8.764], [1.975, 9.14, 13.252], [2.237, 2.593, 14.532], [5.058, 1.201, 6.384], [10.47, 4.203, 11.653], [3.952, 9.093, 5.986], [9.958, 10.424, 9.804], [4.401, 7.62, 5.45], [2.312, 8.982, 6.027], [0.42, 6.954, 7.164], [0.292, 6.7, 15.092], [8.428, 6.353, 7.662], [2.894, 6.776, 11.769], [5.656, 6.439, 7.473], [9.058, 9.338, 11.844], [4.059, 3.789, 8.325], [5.456, 3.915, 9.23], [3.671, 6.252, 13.126], [7.568, 2.437, 10.294], [4.502, 2.638, 5.933], [7.608, 0.792, 7.865], [0.862, 3.185, 7.861], [8.03, 2.126, 8.736], [9.196, 6.431, 14.733], [9.045, 3.341, 18.008], [0.773, 4.844, 10.4], [9.959, 5.845, 7.903], [2.048, 3.235, 6.761], [8.661, 7.768, 13.899], [10.395, 0.1, 8.298], [6.654, 6.913, 9.805], [1.39, 3.783, 9.288], [3.802, 5.15, 6.129], [4.597, 9.962, 10.117], [2.486, 0.065, 12.785], [8.996, 0.065, 7.436], [1.287, 2.39, 17.832], [5.173, 6.538, 13.763], [0.916, 9.347, 8.037], [9.062, 4.009, 12.512], [5.91, 2.54, 10.028], [6.091, 6.678, 12.341], [6.688, 1.162, 6.549], [2.042, 5.623, 11.044], [2.917, 7.122, 7.645], [8.952, 5.319, 13.502], [5.49, 3.086, 18.225], [1.637, 3.237, 20.86], [9.142, 7.517, 21.907], [6.742, 0.246, 25.613], [7.663, 2.664, 19.572], [3.944, 3.88, 15.786], [8.672, 6.022, 23.973], [4.27, 5.437, 17.834], [5.977, 7.511, 16.731], [9.936, 3.982, 23.232], [6.934, 4.237, 20.482], [0.805, 6.835, 19.304], [0.444, 3.59, 19.346], [6.935, 0.881, 18.797], [6.772, 10.202, 20.625], [4.94, 7.359, 21.191], [0.252, 2.271, 22.242], [5.27, 5.822, 24.483], [4.457, 3.092, 21.063], [5.585, 2.28, 22.632], [8.432, 6.461, 16.146], [3.583, 9.414, 24.441], [9.492, 9.237, 19.295], [10.304, 5.932, 22.636], [7.609, 7.6, 23.267], [0.616, 8.631, 20.581], [10.249, 0.41, 18.557], [2.705, 7.673, 19.423], [6.655, 4.824, 25.457], [0.086, 1.126, 12.067], [0.375, 7.523, 23.737], [5.502, 9.865, 24.423], [7.647, 6.966, 18.005], [6.506, 8.503, 21.701], [7.416, 2.689, 23.523], [5.942, 6.288, 22.632], [0.411, 8.355, 17.828], [3.257, 8.151, 21.954], [1.994, 2.486, 23.358], [0.221, 5.434, 20.63], [2.747, 0.557, 23.185], [6.068, 7.893, 24.593], [9.525, 2.679, 20.511], [1.259, 8.358, 16.02], [8.764, 10.095, 20.974], [6.388, 0.278, 22.806], [4.628, 4.109, 23.46], [5.666, 6.785, 19.413], [3.516, 6.554, 24.985], [3.002, 4.144, 22.223], [1.192, 0.025, 16.319], [5.714, 4.525, 16.633], [8.551, 9.28, 23.884], [9.895, 0.814, 23.328], [6.928, 5.157, 18.066], [8.907, 2.41, 25.562], [6.488, 9.837, 15.732], [1.843, 5.648, 22.95], [4.463, 1.3, 24.009], [2.594, 9.656, 20.439], [8.962, 1.622, 16.12], [8.185, 0.938, 24.444], [3.872, 5.557, 20.939], [10.188, 9.315, 22.566], [8.309, 4.065, 24.658], [7.56, 8.879, 18.855], [1.221, 0.51, 21.469], [6.755, 1.703, 21.039], [2.466, 7.681, 23.741], [1.461, 9.612, 23.489], [4.132, 7.469, 18.075], [5.192, 4.575, 19.685], [5.732, 5.499, 14.784], [1.051, 5.15, 18.198], [4.72, 9.26, 19.619], [2.658, 8.573, 14.549], [10.047, 3.828, 15.764], [8.625, 10.457, 14.075], [4.819, 0.794, 17.955], [5.532, 8.7, 15.834], [3.878, 1.379, 11.727], [1.808, 4.81, 16.106], [2.452, 0.178, 18.66], [7.46, 3.5, 15.996], [0.225, 1.473, 14.416], [4.644, 1.439, 15.653], [4.272, 9.115, 16.63], [6.528, 9.326, 11.435], [8.899, 3.103, 16.478], [6.868, 1.431, 14.463], [5.295, 8.08, 14.39], [3.817, 0.301, 21.553], [1.954, 8.046, 12.036], [2.552, 7.062, 16.743]]}, "structure_after_r2SCAN": {"cell_angstrom": [10.5, 10.5, 31.0], "elements": "Si O O Si Si Si Si O O Si Si O Si O O O O O O Si O O Si O O O O Si O Si O Si O O O O O O Si O O O Si O Si O Si Si O Si O Si Si O O Si O O O O O O O Si O Si O O O O O O O O O O Hf O O O O O O Hf Hf O Hf Hf Hf Hf O Hf O O Hf Hf Hf O O O O O O Hf Hf O O O O O O O Hf O O Hf O O O O O Hf O Hf O O O O O O O Hf O Hf O Hf Hf O O O Hf O Hf Hf O O O O O O La P La La O O La O O La P La O O O O", "tags": "1110011111001010100011011001101010001010101110000111001010011011011101011112112112111111121112112111212211211121221112212111221212211211211122111111111111111111111111", "positions_angstrom": [[3.849, 2.776, 14.407], [4.093, 7.233, 10.798], [0.271, 9.289, 13.66], [3.596, 3.694, 6.777], [5.059, 10.08, 8.597], [5.462, 6.353, 10.842], [0.916, 0.711, 17.73], [7.895, 1.093, 11.087], [9.091, 6.914, 18.836], [9.168, 9.198, 13.394], [6.963, 6.134, 8.365], [6.933, 4.547, 8.655], [9.399, 0.36, 11.233], [4.485, 0.013, 5.387], [8.776, 2.807, 13.341], [4.47, 0.942, 7.901], [5.034, 4.871, 10.452], [0.477, 1.61, 8.044], [4.698, 9.013, 7.449], [1.615, 8.083, 7.236], [4.795, 2.876, 13.094], [10.333, 5.845, 9.496], [4.222, 6.594, 6.73], [5.509, 0.334, 12.639], [8.0, 3.778, 11.078], [10.227, 4.294, 7.386], [6.672, 10.283, 8.764], [1.821, 9.061, 13.01], [2.484, 2.025, 13.943], [5.058, 1.201, 6.384], [10.442, 4.236, 11.632], [3.952, 9.093, 5.986], [9.929, 10.434, 9.79], [4.401, 7.62, 5.45], [2.312, 8.982, 6.027], [0.42, 6.954, 7.164], [0.114, 6.806, 14.962], [8.428, 6.353, 7.662], [2.852, 6.678, 11.764], [5.656, 6.439, 7.473], [8.89, 9.358, 11.77], [4.059, 3.789, 8.325], [5.45, 3.92, 9.224], [3.63, 6.212, 13.116], [7.524, 2.455, 10.272], [4.502, 2.638, 5.933], [7.608, 0.792, 7.865], [0.862, 3.185, 7.861], [8.03, 2.126, 8.736], [9.027, 6.491, 14.634], [8.848, 3.357, 17.928], [0.777, 4.838, 10.391], [9.959, 5.845, 7.903], [2.048, 3.235, 6.761], [8.466, 7.848, 13.843], [10.395, 0.1, 8.298], [6.619, 6.911, 9.793], [1.39, 3.783, 9.288], [3.802, 5.15, 6.129], [4.576, 9.92, 10.092], [2.344, -0.249, 12.144], [8.996, 0.065, 7.436], [1.075, 2.341, 17.739], [5.126, 6.499, 13.746], [0.916, 9.347, 8.037], [8.996, 4.081, 12.436], [5.882, 2.537, 9.979], [6.051, 6.627, 12.326], [6.688, 1.162, 6.549], [2.132, 5.466, 10.994], [2.917, 7.122, 7.645], [8.845, 5.414, 13.366], [4.935, 2.98, 18.075], [1.427, 3.09, 20.742], [8.912, 7.328, 21.767], [6.51, 0.051, 25.477], [7.552, 2.464, 19.524], [3.511, 4.146, 15.181], [8.44, 5.827, 23.837], [3.96, 5.371, 17.553], [5.836, 7.627, 16.614], [9.704, 3.787, 23.096], [6.731, 4.086, 20.2], [0.574, 6.765, 19.246], [0.251, 3.541, 19.272], [6.722, 0.798, 18.64], [6.517, 10.024, 20.507], [4.703, 7.149, 21.07], [0.034, 2.082, 22.142], [5.038, 5.628, 24.346], [4.263, 2.934, 20.933], [5.347, 2.095, 22.513], [8.249, 6.429, 16.024], [3.35, 9.219, 24.305], [9.256, 9.128, 19.111], [10.067, 5.738, 22.528], [7.376, 7.406, 23.131], [0.381, 8.515, 20.433], [10.016, 0.336, 18.433], [2.509, 7.574, 19.24], [6.422, 4.629, 25.32], [-0.038, 1.153, 12.038], [0.142, 7.328, 23.601], [5.27, 9.67, 24.286], [7.374, 6.814, 17.868], [6.271, 8.314, 21.543], [7.184, 2.494, 23.387], [5.693, 6.089, 22.487], [0.252, 8.298, 17.668], [3.031, 7.959, 21.81], [1.762, 2.29, 23.222], [-0.04, 5.312, 20.504], [2.514, 0.362, 23.049], [5.836, 7.698, 24.457], [9.361, 2.523, 20.412], [1.106, 8.448, 15.874], [8.528, 9.926, 20.812], [6.155, 0.083, 22.669], [4.396, 3.914, 23.323], [5.412, 6.641, 19.251], [3.284, 6.359, 24.849], [2.783, 3.96, 22.095], [0.993, 0.068, 16.199], [5.33, 4.24, 16.462], [8.319, 9.085, 23.748], [9.663, 0.619, 23.192], [6.544, 5.035, 17.786], [8.675, 2.214, 25.426], [6.245, 9.976, 15.562], [1.611, 5.453, 22.814], [4.23, 1.105, 23.873], [2.39, 9.53, 20.292], [8.88, 1.665, 16.016], [7.952, 0.743, 24.307], [3.617, 5.384, 20.781], [9.951, 9.118, 22.448], [8.076, 3.87, 24.522], [7.34, 8.74, 18.702], [1.045, 0.356, 21.336], [6.549, 1.542, 20.925], [2.234, 7.486, 23.604], [1.229, 9.417, 23.353], [3.949, 7.417, 17.909], [4.938, 4.418, 19.513], [5.69, 5.484, 14.774], [0.97, 5.1, 18.181], [4.522, 9.197, 19.392], [2.53, 8.735, 14.37], [9.913, 3.884, 15.694], [8.568, 10.517, 13.996], [4.617, 0.714, 17.814], [5.369, 8.776, 15.694], [3.667, 1.389, 11.673], [1.604, 5.004, 16.084], [2.221, 0.091, 18.531], [7.328, 3.493, 15.885], [0.126, 1.52, 14.358], [4.815, 2.094, 15.578], [4.07, 9.157, 16.433], [6.313, 9.262, 11.631], [8.758, 3.143, 16.392], [6.853, 1.582, 14.333], [5.216, 8.094, 14.254], [3.627, 0.1, 21.424], [1.715, 7.756, 12.022], [2.417, 7.155, 16.52]]}, "run_times": ["melt and quench of 2 cells with the learned potential PET-MAD, 64 runs (166 atoms): 2,518 to 6,995 s each on 4 vCPUs (AMD EPYC, Intel Xeon).", "r²SCAN relaxation, 128 runs (166 atoms): 120 to 967 s each on 16 vCPUs (AMD EPYC, Intel Xeon).", "HSE06 single point, 4 runs (166 atoms): 465 to 1,938 s each on 16 vCPUs (AMD EPYC, Intel Xeon)."]}